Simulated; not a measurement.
{"step": "HCl* → Cl* + H*", "face": "γ-TiAl(110)", "about": "Part of a network of reactions for the thermal atomic layer deposition of TiAl on itself. The slab was cut from the crystal at rev-vdW-DF2's lattice (a = 2.808, c = 4.064 Å), and is 8.4 Å thick, with its lowest 57% of atoms held and Al outermost. Its indices are those of the usual four-atom cell, whose a is √2 times that one. In rev-vdW-DF2 it had the lowest surface energy, by only 1 to 3%, of 8 endings of 5 low-index faces that aren't polar, each in its smallest cell, at chemical potentials midway between those of the film's equilibria with its two neighbouring solids. In rev-vdW-DF2's tests of this slab with Cl, CO and an adatom, a finer k-mesh than the energies' moved an energy of adsorption by up to 0.02 eV (1.3%), a wider cell (where the site was the same) by 0.02 eV (1.4%), and more held layers by 0.09 eV (6.0%), where the percentages are of those energies' mean size. The film is taken to be this form of the crystal, though it may grow in another, or be amorphous. The clean slab has no moment in rev-vdW-DF2, but r²SCAN+rVV10 has a magnetic state that is 5 meV an atom lower, which isn't used.", "method": "Plane-wave PAW DFT in our DFT code. rev-vdW-DF2 made the structures and vibrations, from starts that learned potentials proposed, and r²SCAN+rVV10, optB88-vdW and RPBE are single points on those structures. optB88-vdW is close kin to rev-vdW-DF2, so their agreement shows little, and RPBE has no dispersion, so it binds large fragments too weakly. A star marks what is adsorbed. Each fragment is alone in its cell on a clean face, where a film that grows is crowded and rough. Energies are electronic, with no zero-point energy unless they say so. The slab is Al48Ti36, with its lowest 48 atoms held, in a cell of 1.37 nm² by 25 Å, with a dipole correction. Its k-mesh is 2×2 shifted for structures and 3×3 for energies, which are extrapolated from a Gaussian smearing of 0.2 eV. Each energy had a search for lower electronic states. rev-vdW-DF2's also tested for a magnet, and the other methods have spin only where it found one. Wavenumbers are with the slab held still, so by the reduced mass the stretch of a bond to one of its atoms is too low, by up to about half where that atom is much the lighter. Reactants and products are each at their lowest found, and apart, from runs that aren't among those timed here. Free molecules and solids were relaxed in rev-vdW-DF2 too, in cells and meshes of their own, and each method has one cutoff for them and the slab. Atoms count as bonded within 1.22 times the sum of their covalent radii plus 0.1 Å, and hollows of different stacking aren't told apart.", "search": "The learned potential PET-MAD began 18 scans and 40 guesses with the bonds half made, and refined the lowest, which it also tried at 24 other places. Another learned potential climbed from 32 copies of the lowest tops. DFT tried 3 of the lowest paths, and a lower one may exist. Moves between sites and conformers are taken to be faster than the step. One calculator jumped between all these structures, which is the likely cause of any warning on its trajectory's energy.", "known_errors": ["Against 15 barriers of small molecules on Ru, Rh, Ir and NiAl, derived from measurements (three are those of functionals that match molecular beams, one of them RPBE), the mean absolute error was 0.41 eV (46% of the mean size) in rev-vdW-DF2, 0.50 (55%) in r²SCAN+rVV10, 0.35 (39%) in optB88-vdW and 0.16 (18%) in RPBE. On average rev-vdW-DF2 put the 7 from the gas 0.56 eV (77%) too low, the 5 splittings on the surface 0.29 eV (31%) too low and the 3 recombinations 0.28 eV (22%) too high. In rev-vdW-DF2, 29 differences between them of over 0.2 eV (0.87 on average) were 58% off, and 86% had the right sign. So rev-vdW-DF2 missed our pass mark (0.2 eV and 25%, with differences under 50% off and 85% right in sign). RPBE met it. Trends between faces are barely tested. No measured case had a halogen, a precursor or a large ligand, or was on Mo or a silicide.", "A random 162 steps were searched again on PET-MAD alone, about three times as hard and from another seed. In rev-vdW-DF2 its top was over 0.1 eV lower (about 14% of a typical barrier) in 24, and that much higher in 11. Only 10 of the lower ones were converged saddles that lead to the products, and those were at most 0.5 eV lower.", "As a test of the program alone, VASP made r²SCAN+rVV10 single points on the same structures for 1099 steps of smaller fragments without spin. Its barriers differed from our DFT code's by a mean 0.004 eV (0.6% of their mean size), and by at most 0.03."], "outcome": "The top is a saddle that was converged on DFT's forces, with a negative curvature along its mode. DFT relaxations from its two sides gave the structures before and after it. Those could stop at 0.05 eV/Å, so either may be a shelf and no true minimum.", "top_above_the_reactants_eV": {"rev-vdW-DF2": 0.07, "r²SCAN+rVV10": 0.07, "optB88-vdW": 0.09, "RPBE": 0.17, "range": "0.10 eV, of values near zero (0.02 eV without RPBE)"}, "top_above_the_free_molecule_eV": {"rev-vdW-DF2": -0.19, "r²SCAN+rVV10": -0.17, "optB88-vdW": -0.19, "RPBE": 0.14, "range": "0.33 eV, 191% of their mean size (0.02 eV without RPBE)", "signs": "differ, but only by RPBE's"}, "reaction_energy_eV": {"rev-vdW-DF2": -1.65, "r²SCAN+rVV10": -1.74, "optB88-vdW": -1.68, "RPBE": -1.41, "range": "0.33 eV, 20% of their mean size (0.09 eV without RPBE)", "signs": "agree"}, "rates": {"about": "By transition-state theory, at kT/h over the highest in free energy of the top and the two sides, with no tunnelling, diffusion or count of equivalent paths. Where two fragments meet, a constant is per site, and is to be multiplied by both coverages. The adsorbate's atoms vibrate harmonically on a rigid slab, with imaginary modes and those under 50 cm⁻¹ raised to that, which understates the entropy of what is loosely bound.", "°C": [200, 300, 400], "forward": {"rev-vdW-DF2_zero_point_change_to_the_top_eV": -0.06, "rev-vdW-DF2_prefactor_over_the_top_at_300_°C_per_s": "7.4e+11", "log10_rate_constant_per_s": {"rev-vdW-DF2": [11.9, 11.9, 11.9], "r²SCAN+rVV10": [11.8, 11.8, 11.8], "optB88-vdW": [11.6, 11.7, 11.7], "RPBE": [10.7, 10.9, 11.1], "range": [1.2, 1.0, 0.8], "range_without_RPBE": [0.3, 0.2, 0.2]}}, "backward": {"rev-vdW-DF2_zero_point_change_to_the_top_eV": -0.07, "rev-vdW-DF2_prefactor_over_the_top_at_300_°C_per_s": "1.5e+13", "log10_rate_constant_per_s": {"rev-vdW-DF2": [-4.4, -1.3, 0.9], "r²SCAN+rVV10": [-5.5, -2.2, 0.2], "optB88-vdW": [-5.0, -1.7, 0.5], "RPBE": [-3.0, -0.1, 1.9], "range": [2.5, 2.1, 1.7], "range_without_RPBE": [1.1, 0.9, 0.7]}}, "from_the_gas": {"about": "Of an ideal gas that is trapped at every collision, and then either leaves or takes this step, on 15 sites a nm².", "collisions_per_site_and_s_at_10_Pa": [13000.0, 12000.0, 11000.0], "log10_chance_per_collision": {"rev-vdW-DF2": [-0.2, -0.3, -0.5], "r²SCAN+rVV10": [-0.2, -0.4, -0.5], "optB88-vdW": [-0.2, -0.3, -0.5], "RPBE": [-3.2, -2.9, -2.7], "range": [3.0, 2.6, 2.2], "range_without_RPBE": [0.0, 0.1, 0.0]}}}, "in_rev-vdW-DF2": {"apart": {"HCl*": "no bond to the slab", "Cl*": "Cl to 2 Al", "H*": "H to 1 Al and 2 Ti"}, "along_the_path": {"before": {"eV_against_the_top_on_the_structures_mesh": -0.06, "parting_Cl1–H2_Å": 1.33, "bonded": "no bond to the slab"}, "top": {"eV_against_the_top_on_the_structures_mesh": 0.0, "parting_Cl1–H2_Å": 1.45, "bonded": "Cl to 1 Al"}, "after": {"eV_against_the_top_on_the_structures_mesh": -1.87, "parting_Cl1–H2_Å": 3.04, "bonded": "Cl to 1 Al; H to 1 Al and 2 Ti"}}, "at_the_top": {"bonds_to_the_slab_Å": {"Cl1–Al(s)": [2.7]}, "own_bonds_Å": {"Cl1–H2": 1.45}, "bader_charge_e": -0.35, "bader_charges_e": {"Cl1": -0.5, "H2": 0.14}, "work_function_eV": {"clean": 4.29, "with_it": 4.44}, "largest_move_of_a_slab_atom_Å": 0.09, "wavenumbers_cm-1": "173i 50 68 381 471 1089", "structure_Å": "Cl1 0.00 0.00 2.43; H2 0.76 0.00 1.20; Al(s) -1.28 0.00 0.05"}}, "notes": ["No barrier was sought between the gas and its adsorbed state."], "run_times": ["a search for a fragment's poses with the learned potential PET-MAD (86 atoms): 251 s on 16 vCPUs (Intel Xeon).", "a search for a step's saddles with the learned potential PET-MAD (86 atoms): 1,265 s on 16 vCPUs (AMD EPYC).", "rev-vdW-DF2 search for a saddle and its ends in our DFT code, with the learned potential PET-MAD choosing the steps, 2 runs (86 atoms): 334 to 639 s each on 16 vCPUs (AMD EPYC).", "rev-vdW-DF2 relaxation of a slab in our DFT code (84 atoms): 24 s on 16 vCPUs (AMD EPYC).", "rev-vdW-DF2 single point on a slab in our DFT code, with a search for lower electronic states, 3 runs (84 to 86 atoms): 22 to 942 s each on 16 vCPUs (AMD EPYC, Intel Xeon).", "r²SCAN+rVV10 single point on a slab in our DFT code, with a search for lower electronic states, 2 runs (84 to 86 atoms): 85 to 982 s each on 16 vCPUs (AMD EPYC, Intel Xeon).", "optB88-vdW single point on a slab in our DFT code, with a search for lower electronic states, 2 runs (84 to 86 atoms): 35 to 49 s each on 16 vCPUs (AMD EPYC).", "RPBE single point on a slab in our DFT code, with a search for lower electronic states, 2 runs (84 to 86 atoms): 26 to 213 s each on 16 vCPUs (AMD EPYC, Intel Xeon).", "searches for saddles and their ends with a learned potential, and not DFT (86 atoms): 36 s on one shared H100.", "rev-vdW-DF2 force constants of an adsorbate by finite differences in our DFT code (86 atoms): 153 s on 16 vCPUs (AMD EPYC)."]}